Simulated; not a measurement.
{"formula": "HfCoPdAl", "space_group": "F-43m", "property": "magnetic ground state among collinear orders", "method": {"name": "r²SCAN", "program": "dft", "known_error": "On metals of V to Ni other than oxides and halides in our tests, it told rightly whether a magnet has a net moment or is an antiferromagnet in 82 of 96, made strong magnets' net moments 14% too large on average, and gave moments to 13 of 22 that have no magnetic order. Its competing phases and elements may have used any of our builds. Put on one zero, their energies agreed within 0.13 meV per atom in nine of ten, but about one magnetic run in fifty ended in another state."}, "notes": ["The moments are spins alone, and a site's is that within a sphere whose radius is about 0.4 of its atom's shortest bond.", "The values with spin–orbit coupling rest on a further run, with no atom moved and the spins started along c. All the others leave it out.", "r²SCAN puts the magnetic metals Cr, Fe and Co too low in energy beside many of their compounds, so one that has been made can seem unstable, most of all where that element is among its competing phases.", "Plain r²SCAN's moments in the antiferromagnetic metals that we tested were about right where the measured ones are large, but 1 to 2 μB too high where those are about 2 μB or less. Plain r²SCAN also gives moments, small or large, to many metals that have no magnetic order."], "caution": "Some of these results are doubtful; see the notes after them.", "values": {"magnetic_order": "antiferromagnetic", "kind_of_order_is_decided_in_this_method": true, "net_moment_μB_per_formula_unit": 0.0, "site_moments_μB": {"Co": [1.59, -1.59]}, "with_spin_orbit": {"sizes_of_spin_moments_μB": {"Co": 1.58}}, "without_it_on_the_same_k_points": {"sizes_of_spin_moments_μB": {"Co": 1.58}}, "list_of_orders": [{"order": "spins opposed in 2/3 of the Co–Co pairs at 4.42 Å and none at 6.25 Å", "energy_meV_per_magnetic_atom": -26}, {"order": "the ground state's order (spins opposed in 2/3 of the Co–Co pairs at 4.42 Å and 1/3 at 6.25 Å)", "energy_meV_per_magnetic_atom": -23}, {"order": "parallel spins", "energy_meV_per_magnetic_atom": 0}, {"order": "spins opposed in half of the Co–Co pairs at 4.42 Å and all at 6.25 Å", "energy_meV_per_magnetic_atom": 1.5}]}, "structure": {"cell": {"a": 6.246}, "sites": [["Hf", "4a", 0, 0, 0], ["Co", "4c", 0.25, 0.25, 0.25], ["Pd", "4d", 0.75, 0.75, 0.75], ["Al", "4b", 0.5, 0.5, 0.5]], "relaxed_in": "r²SCAN", "starting_structure": "a calculated one from the Open Quantum Materials Database"}, "ground_state": {"method": "r²SCAN", "program": "dft", "energy_above_hull_meV_per_atom": 33}, "notes_on_the_results": {"notes": ["By their coarse meshes of k-points, the list's energies can be several meV off.", "Spins are opposed in 2/3 of the Co–Co pairs at 4.42 Å and in 1/3 at 6.25 Å.", "This is the lowest state found from five collinear starts. The list's distances and energies, per Co, are from rougher runs with fewer k-points, on the structure relaxed from parallel spins. With the two compared states relaxed and with the full k-points, this state lies 33 meV per Co below parallel spins. The order that is lowest in the list ends 2.6 meV per Co above this one. The list leaves out the state without moments, which lies at +386.", "In its magnetic order, a distortion strains the crystal by up to 1.7%, which is averaged out in the structure that is given."]}}